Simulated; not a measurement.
{"formula": "Y2W3O12", "space_group": "Pbcn", "property": "surface energy and band edges", "of": {"face": "(0 1 1)", "termination": "2 O (out of 3 O), with W (out of WO) at 1.02 Å, O (out of WO) at 1.13 Å, O at 1.23 Å, O at 1.61 Å, O at 1.71 Å, O at 1.87 Å, O (out of 3 O) at 2.21 Å, O at 2.50 Å, Y2W2 at 2.65 Å, 6 O at 2.86 Å, Y2W2 at 3.06 Å, O at 3.21 Å, 3 O at 3.55 Å, O at 3.85 Å, O at 4.00 Å, O at 4.11 Å, O at 4.48 Å, WO at 4.59 Å, WO at 4.70 Å, O at 4.80 Å, O at 5.18 Å, O at 5.28 Å, O at 5.44 Å, 3 O at 5.74 Å and O at 6.08 Å beneath it as cut"}, "method": {"name": "r²SCAN on a slab, with HSE06 for the band edges that are marked so", "program": "dft", "known_error": "In our tests on ten faces, ionisation energies were on average 0.4 eV off in HSE06 and 0.8 in r²SCAN, and up to 1.1 and 1.7 too low (MgO), and seven faces' affinities 0.3 and 0.4 eV off on average, and up to 0.9 and 1.2; the surface energy is untested."}, "notes": ["The band edges are the crystal's own, and leave out the face's states in the gap.", "The cut isn't flat, but goes round some atoms.", "The cut breaks 6.0 Y–O (2.24 to 2.26 Å) bonds per nm², for the two new faces together.", "The slab is bare and stoichiometric. A learned potential (PET-OMat) chose its cut and starting positions, from which r²SCAN relaxed it, with its middle held. A reconstruction may have been missed.", "The values leave out spin–orbit coupling.", "The remaining notes are on the crystal's structure and ground state.", "A real form can lie above another if it is made at high pressure or temperature. DFT can also misrank two forms, as r²SCAN puts rutile above anatase, and hcp Co above bcc.", "In a wide-gap oxide of Ti, V, Nb, Ta, Mo or W, the gap in r²SCAN is typically 0 to 15% below the measured edge of absorption, by our tests."], "caution": "Some of these results are doubtful; see the notes after them.", "structure": {"cell": {"a": 14.05, "b": 10.05, "c": 10.158}, "sites": [["Y", "8d", 0.1179, 0.2508, 0.032], ["W", "4c", 0, 0.5256, 0.25], ["W", "8d", 0.143, 0.1085, 0.3844], ["O", "8d", 0.0329, 0.1802, 0.431], ["O", "8d", 0.0616, 0.3727, 0.8646], ["O", "8d", 0.0831, 0.4232, 0.1662], ["O", "8d", 0.139, 0.0658, 0.9121], ["O", "8d", 0.1627, 0.1394, 0.2145], ["O", "8d", 0.236, 0.18, 0.4794]], "relaxed_in": "r²SCAN", "starting_structure": "a calculated one from the Materials Project", "slab": {"atoms": 204, "thickness_A": 21.4, "surface_cell": {"a": 14.05, "b": 14.29, "gamma": 90.0}}}, "values": {"surface_energy_J_per_m2": 0.56, "ionisation_energy_eV": 8.59, "electron_affinity_eV": 3.49, "ionisation_energy_hse06_eV": 9.37, "electron_affinity_hse06_eV": 3.19, "gap_at_face_eV": 4.59, "filled_surface_states_above_valence_top_eV": 0.51, "tensile_surface_stress_averaged_over_directions_N_per_m": 0.5, "outer_atoms_move_out_from_slab_middle_A": {"O": {"least": -2.48, "greatest": -0.11}}}, "ground_state": {"method": "r²SCAN", "program": "dft", "energy_above_hull_meV_per_atom": 17, "magnetic_order": "none"}, "notes_on_the_results": {"notes": ["Relaxing moves O atoms by up to 3.2 Å, so the values are of a face that has rearranged, and may no longer end as it was cut.", "Another cut of this face gives 0.63 J/m².", "The remaining notes are on the crystal's structure and ground state.", "The crystal lies 17 meV per atom above another structure of this formula, one built by analogy in space group C2/c."]}, "run_times": {"this_property": ["The learned potential PET-OMat, first guess at the structure, which DFT may not use (68 atoms): 18 s on 4 vCPUs (AMD EPYC).", "The learned potential PET-OMat, screening and relaxations of candidate slabs, 6 runs: from 8 s (at most 128 atoms) to 22 min (at most 200 atoms, 8 faces) on 16 vCPUs, summing to 46 min.", "r²SCAN relaxation in a fixed cell, 8 runs (4 k-points, cell with vacuum): from 66 s (68 atoms, 7 steps) to 13 min (204 atoms, 13 steps) on 16 vCPUs (AMD EPYC), summing to 51 min.", "r²SCAN single point, 15 runs: from 20 s (68 atoms, 12 k-points) to 4.0 min (204 atoms, 4 k-points, cell with vacuum) on 16 vCPUs (AMD EPYC), summing to 21 min.", "r²SCAN single point with band energies, 5 runs (4 k-points): from 15 s (68 atoms, bands at 1 k-point) to 9.6 min (204 atoms, bands at 14 k-points, cell with vacuum) on 16 vCPUs (AMD EPYC), summing to 29 min.", "HSE06 single point with band energies (68 atoms, 4 k-points, bands at 3 k-points): 72 s on 32 vCPUs (AMD EPYC).", "HSE06 single point (68 atoms, 4 k-points, cell with vacuum): 76 min on 16 vCPUs (AMD EPYC).", "HSE06 single point, 3 runs (136 atoms, cell with vacuum): from 42 min to 69 min (both of those: 1 k-point) on 32 vCPUs, summing to 2.8 h.", "Together these used 149 vCPU-hours.", "These runs were for 4 cuts of its faces together."]}}